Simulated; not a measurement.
{"title": "First ligand exchange, on hydroxylated wurtzite ZnO(10-10), with 3.0 terminal OH, 3.0 bridging OH and 3.0 H₂O per nm²: Zr(NMe₂)₄ binds at O–H and loses NMe₂ as HNMe₂", "sort": "first ligand exchange", "process": "Steps of this sort occur in a precursor's half-cycle of atomic layer deposition. These molecules and this surface are one of many combinations that were calculated for comparison, and need not be a working process.", "equation": "O–H* + Zr(NMe₂)₄ → O–Zr(NMe₂)₃* + HNMe₂", "notation": "A star marks what is bound to the surface. NMe₂ is dimethylamido.", "surface": "hydroxylated wurtzite ZnO(10-10), with 3.0 terminal OH, 3.0 bridging OH and 3.0 H₂O per nm²", "molecules": ["Zr(NMe₂)₄, tetrakis(dimethylamido)zirconium (TDMAZ)", "HNMe₂, dimethylamine"], "series": [{"series": "on several surfaces: Zr(NMe₂)₄ binds at X–H and loses NMe₂ as HNMe₂", "what_changes": "the surface", "here": "hydroxylated wurtzite ZnO(10-10), with 3.0 terminal OH, 3.0 bridging OH and 3.0 H₂O per nm²"}, {"series": "on hydroxylated wurtzite ZnO(10-10), with 3.0 terminal OH, 3.0 bridging OH and 3.0 H₂O per nm²: M(NMe₂)₄ binds at O–H and loses NMe₂ as HNMe₂", "what_changes": "the central atom M", "here": "Zr"}, {"series": "on hydroxylated wurtzite ZnO(10-10), with 3.0 terminal OH, 3.0 bridging OH and 3.0 H₂O per nm²: ZrL₄ binds at O–H and loses L as HL", "what_changes": "the ligand L", "here": "NMe₂"}, {"series": "on hydroxylated wurtzite ZnO(10-10), with 3.0 terminal OH, 3.0 bridging OH and 3.0 H₂O per nm²: a precursor of Zr binds at O–H and loses NMe₂ as HNMe₂", "what_changes": "the rest of the precursor", "here": "Zr(NMe₂)₄"}], "method": {"slab": "The slab was cut from the bulk crystal, with 4 bilayers, of which the lowest 2 are held. Water was partly split on it, at places that were sought with the learned potential PET-MAD and ranked in r²SCAN+rVV10. Its back has the same ending, which is held too. The cell has r²SCAN+rVV10's own lattice constants. For this record DFT relaxed all but the 88 held atoms of the slab's 176 (Zn₆₄H₃₂O₈₀), in a periodic cell of 12.90 by 10.39 Å at 90° (1.34 nm²) that is 35 Å high.", "dft": "Plane-wave PAW DFT in our DFT code, with a cutoff of 540 eV (around which the plane waves fade out), the Γ point alone, Gaussian smearing of 0.01 eV and a dipole correction. Each gas is one molecule in a box, at the same cutoff. Structures were converged on r²SCAN+rVV10's own forces, to 0.03 eV/Å unless a doubt says otherwise, by our optimiser, in which a learned potential only chooses the next point. Each energy is then a single point with a search for lower electronic states, magnetic ones included. The values in HSE06-D3(BJ), rev-vdW-DF2 and RPBE are such single points on r²SCAN+rVV10's structures, and not those methods' own minima or saddles. RPBE has no dispersion term, so can put a state that dispersion binds, as it does a large adsorbed molecule, far too high.", "search": "Paths were searched with the potential PET-MAD (PET-MAD-S 1.6, learned from r²SCAN without spin), with D3(BJ) added. From 30 choices of reacting atoms it relaxed 224 poses with the bonds half made, tried to climb from 34 of them to saddles, and drove the bonds from 20 other starts, and found 31 paths, repeats included. The choices were of these sorts: at an OH bonded to one Zn, with that group's own hydrogen; at an OH₂ bonded to one Zn, with that group's own hydrogen; at an OH bonded to three Zn, with that group's own hydrogen; at an OH₂ bonded to one Zn, with the proton of a neighbour, an OH bonded to one Zn; at an OH bonded to three Zn, with the proton of a neighbour, an OH bonded to one Zn; at an OH bonded to one Zn, with the proton of a neighbour, an OH bonded to three Zn; at an OH bonded to one Zn, with the proton of a neighbour, an OH₂ bonded to one Zn; at an OH₂ bonded to one Zn, with that group's own hydrogen, from a start that also touches an O atom bonded to three Zn; and 4 more. A second learned potential made 189 further searches for saddles and relaxed 200 poses of the adsorbed gas. 5 of the lowest paths were then tried in DFT. The record gives one that runs downhill from the gas if there is one, and otherwise the lowest, preferring those without side reactions. Each saddle has a negative curvature in DFT, and was followed down on both sides. A lower path, or another reaction altogether, may exist. Any barrier between the gas and the path's start wasn't searched for in DFT.", "zero_point_terms": "They are harmonic, from the vibrations of 20 atoms at and around the reacting bonds, with all the others held. Each is for r²SCAN+rVV10's own states, and needn't suit a method whose value is between others. None is given for a value whose free molecule isn't wholly among those atoms.", "warnings": "The optimiser's points go through the program's interface for dynamics, which can warn of a trajectory's energy whenever the search jumps to an unrelated structure. A real change of electronic state at a given structure shows against its single point, and is then listed as a doubt."}, "known_errors": ["This sort of step missed our check against measurements. Against 4 measured apparent activation energies, of silanes with silica's OH and of water with Al–CH₃, with zero-point terms added, r²SCAN+rVV10 was off by 0.27 eV on average (31% of their mean size), and too low in 2. On the same structures the error was 0.26 eV (30%) in HSE06-D3(BJ), 0.28 eV (33%) in rev-vdW-DF2, 0.48 eV (56%) in RPBE. Of 5 differences over 0.3 eV between those cases, r²SCAN+rVV10 had the right sign in 3, and was off by 0.45 eV (55%) on average. One reference was measured in supercritical CO₂, and one is our slope through two measured rates. No barrier of a metal precursor, or on a nitride, was checked. As a rough test of energies, one molecule's ligand exchanges in r²SCAN+rVV10 released this share of a whole cycle's measured heat, which includes the film's condensation: 72% for Al₂O₃.", "In 97 random steps of this kind, searched with one potential, a second search with twice the tries found a path more than 0.1 eV lower, or one with no barrier, in 16, where barriers averaged 0.9 eV. Three slower ones hadn't ended, and neither search can find a mechanism that wasn't among its routes.", "On our structures, mostly of non-metals, VASP's single points repeated 133 of r²SCAN+rVV10's barriers to 0.008 eV on average (1% of their mean size), and 159 reaction energies to 0.012 eV (1%). A finer k-mesh moved such values by under 0.01 eV on average (under 1%), and by 0.17 eV at most.", "Energies are electronic ones, extrapolated to no smearing, with no zero-point, thermal or entropy terms and no spin–orbit coupling. They hold for this slab and coverage, and the slab's size wasn't varied for this case."], "doubts": ["Some of these results are doubtful; see the notes after them."], "reacting_bonds": {"site_and_mechanism": "at an OH₂ bonded to one Zn, with that group's own hydrogen, from a start that also touches an OH bonded to one Zn", "bonds_to_form": ["H169–N179", "Zr177–O162"], "bonds_to_break": ["O162–H169"], "pairs_that_the_search_drew_together": ["Zr177–O164"], "bonds_free_to_break_or_stay": ["Zr177–N179"]}, "outcome": "One saddle was found on the path. The path's largest rise is from the path's end to the products apart.", "values": [{"quantity": "barrier, for a later part of the step", "definition": "The energy of the saddle less that of the path's start.", "eV": {"r²SCAN+rVV10": 0.19, "HSE06-D3(BJ)": 0.22, "rev-vdW-DF2": 0.22, "RPBE": 0.32}, "agreement": "The slab's 3 methods with dispersion span 0.03 eV, or 16% of r²SCAN+rVV10's value.", "zero_point_term_to_add_eV": {"r²SCAN+rVV10": 0.01}}, {"quantity": "saddle's energy from the gas, for a later part of the step", "definition": "The energy of the saddle less that of the reactants apart. It's negative where the saddle lies below the gas's level.", "eV": {"r²SCAN+rVV10": -1.49, "HSE06-D3(BJ)": -1.34, "rev-vdW-DF2": -1.13, "RPBE": 0.81}, "agreement": "The slab's 3 methods with dispersion agree on the sign, and span 0.36 eV, or 24% of r²SCAN+rVV10's value. RPBE, without dispersion, has the opposite sign to r²SCAN+rVV10."}, {"quantity": "reverse barrier, for a part of the step", "definition": "The energy of the saddle less that of the path's end.", "eV": {"r²SCAN+rVV10": 0.31, "HSE06-D3(BJ)": 0.27, "rev-vdW-DF2": 0.21, "RPBE": 0.0}, "agreement": "The slab's 3 methods with dispersion span 0.10 eV, or 32% of r²SCAN+rVV10's value.", "zero_point_term_to_add_eV": {"r²SCAN+rVV10": -0.02}}, {"quantity": "largest rise", "definition": "Each method's own largest rise from one state to a later one, between the reactants and the products, among the states that it calculated. In r²SCAN+rVV10 it's from the path's end to the products apart.", "eV": {"r²SCAN+rVV10": 0.24, "HSE06-D3(BJ)": 0.22, "rev-vdW-DF2": 0.22, "RPBE": 0.81}, "agreement": "The slab's 3 methods with dispersion span 0.02 eV, or 8% of r²SCAN+rVV10's value.", "zero_point_term_to_add_eV": {"r²SCAN+rVV10": -0.09}}, {"quantity": "reaction energy", "definition": "The energy of the products apart less that of the reactants apart. It's negative where the step releases energy. The surface after was relaxed from this path's end, and may not be in its lowest form.", "eV": {"r²SCAN+rVV10": -1.56, "HSE06-D3(BJ)": -1.6, "rev-vdW-DF2": -1.29, "RPBE": -0.39}, "agreement": "The slab's 3 methods with dispersion agree on the sign, and span 0.31 eV, or 20% of r²SCAN+rVV10's value. RPBE, without dispersion, has the same sign as r²SCAN+rVV10."}, {"quantity": "reaction energy to the lowest product found", "definition": "The same equation's energy, to the lowest product of a separate search over sites and conformers, which a learned potential proposed and DFT relaxed. No path to that product was calculated. This case's series take this value. Its route or site, before it relaxed: at an OH bonded to one Zn, with the proton of a neighbour, an OH₂ bonded to one Zn. In it O162 is bonded to H159, Zn141 and Zr177; O164 is bonded to H173, Zn149 and Zr177; Zr177 is bonded to N206, N179, N197, O162, O164 and C180.", "eV": {"r²SCAN+rVV10": -1.75, "HSE06-D3(BJ)": -1.79, "rev-vdW-DF2": -1.46, "RPBE": -0.47}, "agreement": "The slab's 3 methods with dispersion agree on the sign, and span 0.33 eV, or 19% of r²SCAN+rVV10's value. RPBE, without dispersion, has the same sign as r²SCAN+rVV10."}, {"quantity": "reaction energy before anything leaves", "definition": "The energy of the path's end less that of the reactants apart.", "eV": {"r²SCAN+rVV10": -1.8, "HSE06-D3(BJ)": -1.61, "rev-vdW-DF2": -1.34, "RPBE": 0.8}, "agreement": "The slab's 3 methods with dispersion agree on the sign, and span 0.46 eV, or 26% of r²SCAN+rVV10's value. RPBE, without dispersion, has the opposite sign to r²SCAN+rVV10."}, {"quantity": "desorption energy of what leaves", "definition": "The energy of the products apart less that of the path's end. It includes the surface's relaxation afterwards, and no barrier to it was searched for.", "eV": {"r²SCAN+rVV10": 0.24, "HSE06-D3(BJ)": 0.01, "rev-vdW-DF2": 0.05, "RPBE": -1.19}, "agreement": "The slab's 3 methods with dispersion agree on the sign, and span 0.23 eV, or 96% of r²SCAN+rVV10's value. RPBE, without dispersion, has the opposite sign to r²SCAN+rVV10.", "zero_point_term_to_add_eV": {"r²SCAN+rVV10": -0.09}}], "notes": ["In the potential, 2 of the 31 paths that were found reached the product with no saddle.", "No rate is given, since the barrier or the vibrations that were calculated don't support one."], "states": {"about": "All of these are r²SCAN+rVV10's, unless a key names another method. An atom's number is its place in the cell, and a bonded neighbour is any atom within about 1.3 times the sum of the covalent radii, which at a saddle can be a mere contact. Energies count from the surface before the step, with any arriving gas far away. An imaginary wavenumber is from DFT's curvature along a direction that the optimiser's model gave, so its size is a lower limit. Stiff vibrations are the harmonic ones above 1300 cm⁻¹, of the atoms around the reacting bonds alone. A slab's gap and edges are those of the whole thin slab at its k-points, surface states and underside included, so they aren't the material's own. Where a molecule has no bound empty level, its LUMO is a state of its box. The dipole is the whole cell's, and is positive where its positive end is on top.", "in_order": [{"state": "the surface before the step", "is": "a minimum", "lengths_Å": {"O162–H169": 1.0}, "stiff_vibrations_per_cm": [1698, 3003, 3069, 3838], "bonded_neighbours_Å": {"O162": "H169 1.00, H159 1.00, Zn141 2.02", "O164": "H173 0.96, Zn149 1.93", "H169": "O162 1.00"}, "bader_charges_e": {"O162": -1.26, "O164": -1.25, "H169": 0.64}, "gap_eV": {"r²SCAN+rVV10": 1.8, "HSE06-D3(BJ)": 3.14}, "band_edges_from_the_vacuum_eV": {"r²SCAN+rVV10": {"highest_filled": -5.87, "lowest_empty": -4.07}, "HSE06-D3(BJ)": {"highest_filled": -6.81, "lowest_empty": -3.67}}, "dipole_e_Å": -0.04}, {"state": "the arriving gas", "is": "a molecule of ZrC₈H₂₄N₄", "lengths_Å": {"Zr177–N179": 2.06}, "bonded_neighbours_Å": {"Zr177": "N206 2.06, N188 2.06, N197 2.06, N179 2.06", "N179": "C180 1.44, C178 1.45, Zr177 2.06"}, "bader_charges_e": {"Zr177": 2.36, "N179": -1.26}, "homo_lumo_gap_eV": {"r²SCAN+rVV10": 4.14, "HSE06-D3(BJ)": 4.75}}, {"state": "the path's start", "is": "a minimum", "energy_eV": -1.68, "lengths_Å": {"H169–N179": 1.07, "Zr177–O162": 4.23, "O162–H169": 1.57, "Zr177–O164": 2.32, "Zr177–N179": 2.3}, "bonded_neighbours_Å": {"O162": "H159 0.98, Zn141 1.90", "O164": "H173 0.97, Zn149 2.00, Zr177 2.32", "H169": "N179 1.07", "Zr177": "N197 2.03, N206 2.05, N188 2.09, N179 2.30, O164 2.32, C196 2.80", "N179": "H169 1.07, C178 1.47, C180 1.47, Zr177 2.30"}, "bader_charges_e": {"O162": -1.26, "O164": -1.27, "H169": 0.51, "Zr177": 2.4, "N179": -1.19, "sum over the atoms from the gas": 0.29}, "gap_eV": {"r²SCAN+rVV10": 0.88, "HSE06-D3(BJ)": 1.85}, "dipole_e_Å": 0.22}, {"state": "the saddle", "is": "a saddle", "energy_eV": -1.49, "lengths_Å": {"H169–N179": 1.05, "Zr177–O162": 3.27, "O162–H169": 1.65, "Zr177–O164": 2.31, "Zr177–N179": 2.33}, "angles_deg": {"O162–H169–N179": 153, "Zr177–N179–H169": 94, "H169–O162–Zr177": 53, "N179–Zr177–O162": 53}, "imaginary_wavenumber_per_cm": 35, "bonded_neighbours_Å": {"O162": "H159 0.98, Zn141 1.91", "O164": "H173 0.97, Zn149 1.98, Zr177 2.31", "H169": "N179 1.05", "Zr177": "N197 2.03, N206 2.07, N188 2.09, N179 2.33, O164 2.31", "N179": "H169 1.05, C178 1.47, C180 1.47, Zr177 2.33"}, "bader_charges_e": {"O162": -1.28, "O164": -1.28, "H169": 0.48, "Zr177": 2.41, "N179": -1.2}, "gap_eV": {"r²SCAN+rVV10": 0.88, "HSE06-D3(BJ)": 1.84}, "dipole_e_Å": 0.25}, {"state": "the path's end", "is": "a minimum", "energy_eV": -1.8, "lengths_Å": {"H169–N179": 1.02, "Zr177–O162": 2.23, "O162–H169": 1.99, "Zr177–O164": 2.51, "Zr177–N179": 2.56}, "bonded_neighbours_Å": {"O162": "H159 0.99, Zn141 1.96, Zr177 2.23", "O164": "H173 0.97, Zn149 1.95, Zr177 2.51", "H169": "N179 1.02", "Zr177": "N197 2.04, N206 2.07, N188 2.11, N179 2.56, O162 2.23, O164 2.51", "N179": "H169 1.02, C180 1.47, C178 1.47, Zr177 2.56"}, "bader_charges_e": {"O162": -1.31, "O164": -1.24, "H169": 0.4, "Zr177": 2.45, "N179": -1.11}, "gap_eV": {"r²SCAN+rVV10": 0.34, "HSE06-D3(BJ)": 1.28}, "dipole_e_Å": -0.05}, {"state": "the surface after the step", "is": "a minimum", "lengths_Å": {"Zr177–O162": 2.1, "Zr177–O164": 2.37}, "stiff_vibrations_per_cm": [3019, 3763], "bonded_neighbours_Å": {"O162": "H159 1.00, Zn141 1.97, Zr177 2.10", "O164": "H173 0.97, Zn149 1.96, Zr177 2.37", "Zr177": "N197 2.04, N206 2.06, N188 2.09, O162 2.10, O164 2.37"}, "bader_charges_e": {"O162": -1.31, "O164": -1.27, "Zr177": 2.46}, "gap_eV": {"r²SCAN+rVV10": 0.34, "HSE06-D3(BJ)": 1.29}, "band_edges_from_the_vacuum_eV": {"r²SCAN+rVV10": {"highest_filled": -4.51, "lowest_empty": -4.17}, "HSE06-D3(BJ)": {"highest_filled": -5.11, "lowest_empty": -3.81}}, "dipole_e_Å": -0.12}, {"state": "the leaving gas", "is": "a molecule of C₂H₇N", "lengths_Å": {"H169–N179": 1.01}, "bonded_neighbours_Å": {"H169": "N179 1.01", "N179": "H169 1.01, C178 1.45, C180 1.45"}, "bader_charges_e": {"H169": 0.34, "N179": -1.03}, "homo_lumo_gap_eV": {"r²SCAN+rVV10": 5.15, "HSE06-D3(BJ)": 5.61}}]}, "structures": {"about": "Positions in Å of the reacting groups and the atoms that hold them, with the vacuum along +z. The slab is periodic in its plane, so two bonded atoms may be printed a cell apart. The minima and saddles are r²SCAN+rVV10's.", "the path's start": "Zn141 4.87 7.83 17.86; Zn149 1.62 7.68 17.81; H159 5.09 5.86 18.99; O162 5.05 6.74 19.40; O164 1.34 6.56 19.43; H169 4.06 6.25 20.51; H173 0.37 6.51 19.48; Zr177 1.53 6.69 21.73; C178 4.57 5.91 22.44; N179 3.59 5.76 21.35; C180 3.45 4.34 20.98; H181 4.23 5.37 23.32; H182 5.55 5.54 22.12; H183 4.67 6.96 22.71; H184 4.43 3.89 20.78; H185 2.85 4.25 20.08; H186 2.98 3.78 21.79; C187 2.33 7.60 24.65; N188 1.82 6.56 23.80; C189 1.64 5.33 24.54; H190 3.32 7.36 25.06; H191 2.41 8.55 24.11; H192 1.67 7.77 25.52; H193 1.24 4.54 23.91; H194 0.95 5.47 25.39; H195 2.59 4.97 24.98; C196 2.62 9.22 21.26; N197 1.32 8.70 21.60; C198 0.24 9.65 21.47; H199 3.39 8.43 21.32; H200 2.95 10.02 21.94; H201 2.68 9.62 20.24; H202 -0.70 9.20 21.79; H203 0.41 10.55 22.09; H204 0.11 9.99 20.43; C205 -0.31 4.20 21.03; N206 -0.11 5.45 21.73; C207 -1.22 5.76 22.60; H208 0.51 4.01 20.32; H209 -0.36 3.34 21.71; H210 -1.24 4.20 20.44; H211 -1.03 6.69 23.15; H212 -2.15 5.89 22.02; H213 -1.40 4.97 23.34", "the saddle": "Zn141 4.81 7.85 17.86; Zn149 1.63 7.66 17.81; H159 4.65 5.89 18.99; O162 4.56 6.77 19.42; O164 1.36 6.46 19.36; H169 4.53 5.98 20.87; H173 0.40 6.42 19.52; Zr177 2.08 6.64 21.54; C178 4.89 5.38 22.82; N179 4.06 5.40 21.61; C180 3.89 4.05 21.05; H181 4.42 4.77 23.59; H182 5.88 4.97 22.60; H183 5.00 6.40 23.20; H184 4.85 3.55 20.91; H185 3.40 4.11 20.08; H186 3.28 3.44 21.72; C187 2.25 8.18 24.35; N188 2.18 6.95 23.60; C189 2.06 5.83 24.52; H190 3.13 8.20 25.02; H191 2.32 9.03 23.68; H192 1.37 8.31 25.00; H193 1.98 4.88 23.98; H194 1.17 5.92 25.16; H195 2.93 5.77 25.20; C196 3.17 9.34 21.05; N197 1.93 8.64 21.26; C198 0.74 9.44 21.30; H199 4.02 8.66 21.18; H200 3.31 10.18 21.75; H201 3.27 9.74 20.03; H202 -0.11 8.83 21.61; H203 0.82 10.28 22.01; H204 0.47 9.87 20.32; C205 0.20 4.22 21.03; N206 0.43 5.41 21.81; C207 -0.66 5.65 22.72; H208 1.04 4.00 20.36; H209 0.06 3.33 21.67; H210 -0.71 4.28 20.40; H211 -0.47 6.54 23.33; H212 -1.61 5.81 22.18; H213 -0.82 4.80 23.40", "the path's end": "Zn141 4.79 7.87 17.79; Zn149 1.64 7.65 17.85; H159 4.65 5.86 18.91; O162 4.54 6.73 19.36; O164 1.68 6.43 19.38; H169 5.92 5.91 20.54; H173 0.83 6.42 19.83; Zr177 3.35 6.56 21.24; C178 6.64 5.75 22.43; N179 5.64 5.43 21.40; C180 5.63 3.99 21.10; H181 6.44 5.16 23.32; H182 7.65 5.51 22.08; H183 6.56 6.80 22.70; H184 6.64 3.61 20.90; H185 5.02 3.81 20.21; H186 5.20 3.44 21.94; C187 3.62 8.18 24.03; N188 3.75 6.95 23.28; C189 4.06 5.88 24.21; H190 4.55 8.43 24.56; H191 3.36 9.01 23.38; H192 2.84 8.09 24.81; H193 4.15 4.92 23.69; H194 3.26 5.77 24.96; H195 4.99 6.07 24.77; C196 3.61 9.50 20.85; N197 2.65 8.47 21.15; C198 1.31 8.95 21.38; H199 4.63 9.09 20.85; H200 3.59 10.33 21.59; H201 3.42 9.93 19.87; H202 0.66 8.14 21.71; H203 1.28 9.73 22.15; H204 0.86 9.38 20.47; C205 2.03 3.85 20.95; N206 2.13 4.99 21.82; C207 1.26 4.87 22.96; H208 2.72 3.94 20.10; H209 2.29 2.92 21.48; H210 1.02 3.72 20.53; H211 1.35 5.75 23.60; H212 0.20 4.78 22.65; H213 1.49 3.98 23.57"}, "notes_on_the_results": {"doubts": ["At the path's start O162–H169 parted already. No saddle was located for that, and one may lie higher.", "Another proposed path, which might be lower, came to nothing in DFT. It reacted in another way first.", "One of the potential's lowest adsorbed complexes reacted as DFT relaxed it, by this step or another, so there may be a way with no barrier, or a deeper well before the saddle."]}, "run_times": ["search for the step's paths with the learned potential PET-MAD and D3(BJ) (213 atoms): 11,918 s on 16 vCPUs (AMD EPYC).", "first guesses at the step's saddles with the learned potential PET-MAD and D3(BJ) (213 atoms): 1,341 s on 16 vCPUs (AMD EPYC).", "searches for saddles and their ends with a learned potential, and not DFT, 3 runs (213 atoms): 39 to 419 s each on one shared H100.", "turning groups about their bonds, with no energies: 8 s on 4 vCPUs (AMD EPYC).", "relaxations with a learned potential, and not DFT, 2 runs (203 to 213 atoms): 41 to 66 s each on one shared H100.", "checks of the proposed structures with the learned potential PET-MAD and D3(BJ), 2 runs (213 atoms): 82 to 739 s each on 8 vCPUs (AMD EPYC, Intel Xeon).", "r²SCAN+rVV10 relaxation in our DFT code, with the learned potential PET-MAD choosing the steps, 10 runs (176 to 213 atoms): 60 to 379 s each on 16 vCPUs (AMD EPYC, Intel Xeon).", "r²SCAN+rVV10 single point in our DFT code, with a search for lower electronic states, 13 runs (176 to 213 atoms): 154 to 471 s each on 16 vCPUs (AMD EPYC, AMD EPYC 9755, Intel Xeon).", "r²SCAN+rVV10 relaxation of a molecule in our DFT code, with the learned potential PET-MAD choosing the steps (37 atoms): 56 s on 16 vCPUs (AMD EPYC).", "r²SCAN+rVV10 single point of a molecule in our DFT code, with a search for lower electronic states (37 atoms): 48 s on 16 vCPUs (AMD EPYC).", "r²SCAN+rVV10 search for saddles and their ends in our DFT code, with the learned potential PET-MAD choosing the steps (213 atoms): 12,983 s on 16 vCPUs (Intel Xeon).", "search for the lowest product with the learned potential PET-MAD and D3(BJ) (213 atoms): 1,345 s on 16 vCPUs (AMD EPYC).", "r²SCAN+rVV10 relaxation of a molecule in our DFT code, with the learned potential PET-MAD choosing the steps, 2 runs (10 atoms): 17 to 20 s each on 8 vCPUs (AMD EPYC).", "r²SCAN+rVV10 single point of a molecule in our DFT code, with a search for lower electronic states, 2 runs (10 atoms): 19 to 29 s each on 8 vCPUs (AMD EPYC, AMD EPYC 9755).", "rev-vdW-DF2 single point in our DFT code, with a search for lower electronic states, 2 runs (176 to 203 atoms): 73 to 337 s each on 16 vCPUs (Intel Xeon).", "RPBE single point in our DFT code, with a search for lower electronic states, 2 runs (176 to 203 atoms): 62 to 77 s each on 16 vCPUs (AMD EPYC).", "HSE06-D3(BJ) single point in our DFT code, with a search for lower electronic states (203 atoms): 22 s on one H100.", "rev-vdW-DF2 single point of a molecule in our DFT code, with a search for lower electronic states (37 atoms): 21 s on 16 vCPUs (AMD EPYC).", "RPBE single point of a molecule in our DFT code, with a search for lower electronic states (37 atoms): 14 s on 16 vCPUs (AMD EPYC).", "HSE06-D3(BJ) single point of a molecule in our DFT code, with a search for lower electronic states (37 atoms): 14 s on one H200.", "rev-vdW-DF2 single point of a molecule in our DFT code, with a search for lower electronic states (10 atoms): 17 s on 8 vCPUs (AMD EPYC).", "RPBE single point of a molecule in our DFT code, with a search for lower electronic states (10 atoms): 12 s on 8 vCPUs (AMD EPYC).", "HSE06-D3(BJ) single point of a molecule in our DFT code, with a search for lower electronic states (10 atoms): 20 s on 8 vCPUs (AMD EPYC).", "HSE06-D3(BJ) single point in our DFT code, with a search for lower electronic states (176 atoms): 403 s on 16 vCPUs (Intel Xeon).", "rev-vdW-DF2 single points on 4 structures in our DFT code, with a search for lower electronic states (213 atoms): 423 s on 16 vCPUs (AMD EPYC).", "RPBE single points on 4 structures in our DFT code, with a search for lower electronic states (213 atoms): 493 s on 16 vCPUs (AMD EPYC 9755).", "HSE06-D3(BJ) single points on 4 structures in our DFT code, with a search for lower electronic states (213 atoms): 81 s on one H100.", "r²SCAN+rVV10 force constants by finite differences in our DFT code, 6 runs (37 to 213 atoms): 499 to 3,661 s each on 16 vCPUs (AMD EPYC, Intel Xeon, Intel Xeon 6975P-C).", "r²SCAN+rVV10 force constants by finite differences in our DFT code (10 atoms): 155 s on 8 vCPUs (AMD EPYC)."]}